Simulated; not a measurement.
{"material": "amorphous Ca₀.₉Al₀.₁O₁.₀₅ on GaAs", "family": "amorphous insulators on silicon, germanium and other cubic channels", "design": {"channel": "GaAs", "host": "Ca", "guest": "Al", "share": 0.1, "nitrogen": 0}, "what": "one periodic stack of amorphous Ca₀.₉Al₀.₁O₁.₀₅ and GaAs(001), with two interfaces", "formula": "Al8Ca67Ga48As40O91", "method": "A stack is periodic, with two abrupt interfaces on GaAs(001), and has no native oxide, interlayer, hydrogen or fixed charge. Both of the channel's faces end in Ga. The insulator has just enough extra anions to take the electrons of the faces' cut bonds. The insulator was melted and quenched between the faces by the learned potential PET-MAD, with every mass set to 25 u, under restraints that keep the channel whole, its back bonds free of anions, the anions apart and the film unpolarised. Then r²SCAN relaxed it for up to about eight steps at one k-point, with the channel's inner planes held, and lined up the two sides by the potentials at their atoms. The insulator's edges are medians over 6 cells of the glass alone, which PET-MAD quenched and r²SCAN relaxed. They are from PBE0 with 1/ε∞ of exact exchange, in one snapshot of PET-MAD's zero-point and 300 K vibrations. The channel's edges are HSE06's at r²SCAN's lattice, with the valence edge raised as spin–orbit coupling raises r²SCAN's. The code is our DFT code, but for the channel's lattice and spin–orbit shift and the glass's ε∞, which are VASP's.", "check_against_measurements": {"summary": "This method failed its check, against internal photoemission from one group on 12 channels and photoemission from seven groups on silicon. Between channels, a change in the insulator's conduction edge over the channel's valence edge was 0.68 eV off (root mean square), where 0.5 was allowed and predicting no change gives 0.70. A change of insulator was 0.69 eV off for electrons, against 0.64, and 0.87 for holes, against 0.92. Without silica, both were about twice as far off as predicting no change. Against internal photoemission, the conduction edges of insulators other than silica lay 0.5 eV too low on silicon, on average, and 0.5 eV too high on germanium. Barriers for holes were 0.7 eV too high on average, and Al₂O₃'s and HfO₂'s on silicon 0.9 to 2.3 eV too high. Nine of the alloy channels weren't compared, SiGe among them. The channel's gap, which the barrier for electrons subtracts, is unchecked, as are the density, the permittivity and the bonds.", "properties": {}}, "caveats": ["The potential feels no long-range field, and it sets where the ions near the interface end up, and so the interface's dipole. Melting eight pairs again in r²SCAN moved their mean barriers by up to 0.7 eV, and the standard errors leave that out.", "A stack has a gap if r²SCAN gives it over 0.3 eV at its one k-point. The others are averaged in, and the mean is unsound if they are the majority.", "By our own rule, a cell is partly crystallised if its cations' strongest Bragg peak is over half a perfect crystal's. Glassy ones have 0.15 to 0.4 of it, and some lie between.", "The hybrid's gaps of these glasses can miss those of real films by about 2 eV either way. Silica's is 9.9 eV against a measured 8.9 (Afanas'ev and Stesmans, 2000)."], "this_stack": {"electron_barrier_ev": 1.414, "hole_barrier_ev": 2.653, "r2scan_gap_at_one_k_point_ev": 1.718}, "mean_of_all_stacks": {"electron_barrier_ev": 1.645, "hole_barrier_ev": 2.421, "percent_with_a_gap": 100.0}, "partly_crystallised": false, "strongest_bragg_peak_of_the_cations": 0.16, "mean_atom_of_the_channel_faces": {"bonds_to_insulator_anions": 2.0, "bonds_to_insulator_cations": 0.062, "bonds_along_the_face": 0.0, "share_with_under_four_bonds": 0.0}, "largest_force_left_ev_angstrom": 0.071, "quench_ps": 13.8, "structure_from_learned_potential": {"lattice_angstrom": [[11.336, 0.0, 0.0], [0.0, 11.336, 0.0], [0.0, 0.0, 38.521]], "sites_fractional": [["Ga", 0.0038, 0.9855, 0.3599], ["Ga", 0.281, 0.275, 0.3705], ["Ga", 0.9948, 0.4856, 0.3712], ["Ga", 0.2802, 0.7755, 0.372], ["Ga", 0.5138, 0.9759, 0.374], ["Ga", 0.7519, 0.2862, 0.3667], ["Ga", 0.4768, 0.4844, 0.3689], ["Ga", 0.792, 0.7963, 0.3762], ["As", 0.1311, 0.3755, 0.3337], ["As", 0.3892, 0.1248, 0.3358], ["As", 0.1365, 0.8634, 0.3279], ["As", 0.3763, 0.6307, 0.3333], ["As", 0.6143, 0.3815, 0.3293], ["As", 0.8766, 0.1367, 0.3329], ["As", 0.6411, 0.8731, 0.3345], ["As", 0.8847, 0.6374, 0.3361], ["Ga", 0.0041, 0.2541, 0.2947], ["Ga", 0.2563, 0.0061, 0.2958], ["Ga", 0.0018, 0.7486, 0.2936], ["Ga", 0.2509, 0.5048, 0.2956], ["Ga", 0.4975, 0.247, 0.2941], ["Ga", 0.7543, 0.0063, 0.2955], ["Ga", 0.5048, 0.7504, 0.2957], ["Ga", 0.7538, 0.5089, 0.2963], ["As", 0.125, 0.125, 0.2575], ["As", 0.375, 0.375, 0.2575], ["As", 0.125, 0.625, 0.2575], ["As", 0.375, 0.875, 0.2575], ["As", 0.625, 0.125, 0.2575], ["As", 0.875, 0.375, 0.2575], ["As", 0.625, 0.625, 0.2575], ["As", 0.875, 0.875, 0.2575], ["Ga", 0.0, 0.0, 0.2207], ["Ga", 0.25, 0.25, 0.2207], ["Ga", 0.0, 0.5, 0.2207], ["Ga", 0.25, 0.75, 0.2207], ["Ga", 0.5, 0.0, 0.2207], ["Ga", 0.75, 0.25, 0.2207], ["Ga", 0.5, 0.5, 0.2207], ["Ga", 0.75, 0.75, 0.2207], ["As", 0.125, 0.375, 0.1839], ["As", 0.375, 0.125, 0.1839], ["As", 0.125, 0.875, 0.1839], ["As", 0.375, 0.625, 0.1839], ["As", 0.625, 0.375, 0.1839], ["As", 0.875, 0.125, 0.1839], ["As", 0.625, 0.875, 0.1839], ["As", 0.875, 0.625, 0.1839], ["Ga", 0.0, 0.25, 0.1471], ["Ga", 0.25, 0.0, 0.1471], ["Ga", 0.0, 0.75, 0.1471], ["Ga", 0.25, 0.5, 0.1471], ["Ga", 0.5, 0.25, 0.1471], ["Ga", 0.75, 0.0, 0.1471], ["Ga", 0.5, 0.75, 0.1471], ["Ga", 0.75, 0.5, 0.1471], ["As", 0.125, 0.125, 0.1104], ["As", 0.375, 0.375, 0.1104], ["As", 0.125, 0.625, 0.1104], ["As", 0.375, 0.875, 0.1104], ["As", 0.625, 0.125, 0.1104], ["As", 0.875, 0.375, 0.1104], ["As", 0.625, 0.625, 0.1104], ["As", 0.875, 0.875, 0.1104], ["Ga", 0.0036, 0.9954, 0.0731], ["Ga", 0.2549, 0.2474, 0.0755], ["Ga", 0.9979, 0.5058, 0.0739], ["Ga", 0.2519, 0.7549, 0.0697], ["Ga", 0.5011, 0.9976, 0.0719], ["Ga", 0.7511, 0.2459, 0.0746], ["Ga", 0.4972, 0.5077, 0.0711], ["Ga", 0.7502, 0.7452, 0.0715], ["As", 0.1287, 0.3762, 0.0424], ["As", 0.372, 0.1277, 0.0353], ["As", 0.1309, 0.8907, 0.0304], ["As", 0.3768, 0.6348, 0.0297], ["As", 0.6356, 0.3752, 0.0369], ["As", 0.8671, 0.1114, 0.039], ["As", 0.6274, 0.8713, 0.0338], ["As", 0.8796, 0.6219, 0.0318], ["Ga", 0.9993, 0.245, 0.0117], ["Ga", 0.2114, 0.0703, 0.993], ["Ga", 0.9906, 0.774, 0.9961], ["Ga", 0.2586, 0.4755, 0.0018], ["Ga", 0.4911, 0.2685, 0.0024], ["Ga", 0.7682, 0.975, 0.996], ["Ga", 0.523, 0.7561, 0.989], ["Ga", 0.7932, 0.4498, 0.998], ["O", 0.7093, 0.0506, 0.9582], ["Ca", 0.7979, 0.0667, 0.5419], ["O", 0.8935, 0.9159, 0.3897], ["O", 0.8476, 0.413, 0.3789], ["Al", 0.6879, 0.6793, 0.7902], ["Ca", 0.5922, 0.0779, 0.5999], ["Ca", 0.2816, 0.8636, 0.9291], ["O", 0.8496, 0.2784, 0.673], ["Al", 0.2391, 0.081, 0.8924], ["O", 0.5502, 0.5363, 0.4083], ["O", 0.4771, 0.5069, 0.4808], ["O", 0.0918, 0.1718, 0.9785], ["O", 0.2493, 0.6599, 0.915], ["O", 0.5332, 0.2458, 0.9556], ["Ca", 0.9236, 0.2374, 0.601], ["O", 0.7938, 0.0927, 0.6022], ["O", 0.298, 0.5014, 0.7684], ["Ca", 0.1617, 0.1112, 0.571], ["O", 0.7805, 0.6378, 0.8839], ["O", 0.7063, 0.2567, 0.4119], ["O", 0.7746, 0.9038, 0.8924], ["O", 0.3639, 0.3942, 0.394], ["Ca", 0.3487, 0.0326, 0.4282], ["Ca", 0.0932, 0.9277, 0.8383], ["Ca", 0.9196, 0.9067, 0.6071], ["Ca", 0.2144, 0.5535, 0.7154], ["Ca", 0.1066, 0.3722, 0.5327], ["Ca", 0.7431, 0.5623, 0.4104], ["Ca", 0.6587, 0.8215, 0.556], ["O", 0.381, 0.7997, 0.8146], ["O", 0.3819, 0.0395, 0.4865], ["Ca", 0.1596, 0.6111, 0.6161], ["O", 0.9164, 0.0249, 0.8347], ["Ca", 0.8525, 0.6062, 0.9352], ["Ca", 0.6676, 0.5093, 0.8523], ["O", 0.3902, 0.3901, 0.9879], ["Ca", 0.0007, 0.767, 0.6841], ["Ca", 0.3703, 0.8882, 0.6055], ["O", 0.5298, 0.4307, 0.6268], ["O", 0.4852, 0.6923, 0.8802], ["O", 0.5446, 0.8625, 0.7159], ["Ca", 0.9247, 0.9872, 0.9244], ["O", 0.6898, 0.6199, 0.5519], ["Ca", 0.6292, 0.781, 0.9136], ["Ca", 0.6355, 0.6123, 0.4948], ["Ca", 0.1956, 0.0532, 0.6611], ["O", 0.0272, 0.4905, 0.4182], ["O", 0.1482, 0.0511, 0.4615], ["O", 0.8037, 0.6026, 0.8114], ["O", 0.1842, 0.4638, 0.9587], ["O", 0.7127, 0.8299, 0.7913], ["O", 0.8851, 0.8798, 0.9759], ["O", 0.7382, 0.4485, 0.9523], ["Ca", 0.981, 0.1396, 0.488], ["O", 0.8938, 0.1897, 0.9052], ["Ca", 0.3311, 0.8061, 0.6902], ["Al", 0.1277, 0.5871, 0.9351], ["O", 0.9949, 0.3398, 0.4813], ["O", 0.3294, 0.574, 0.8464], ["O", 0.2482, 0.2669, 0.7978], ["Ca", 0.875, 0.5974, 0.5766], ["Ca", 0.8324, 0.0772, 0.6612], ["O", 0.1329, 0.0309, 0.7851], ["Ca", 0.0655, 0.8211, 0.4263], ["O", 0.5643, 0.887, 0.6071], ["O", 0.6078, 0.0466, 0.8288], ["O", 0.3248, 0.7127, 0.6288], ["O", 0.2221, 0.2044, 0.4113], ["Ca", 0.491, 0.5512, 0.7492], ["Ca", 0.7732, 0.0703, 0.4204], ["O", 0.3981, 0.0814, 0.7849], ["O", 0.0704, 0.579, 0.6692], ["Ca", 0.6972, 0.3249, 0.6395], ["O", 0.2392, 0.0767, 0.845], ["O", 0.1228, 0.9753, 0.899], ["O", 0.9639, 0.167, 0.427], ["O", 0.4647, 0.8499, 0.9541], ["Ca", 0.0151, 0.1993, 0.8559], ["Ca", 0.3509, 0.5778, 0.4402], ["O", 0.6912, 0.0918, 0.7538], ["O", 0.3544, 0.1246, 0.5896], ["O", 0.1399, 0.7066, 0.7474], ["Ca", 0.7527, 0.0758, 0.8649], ["O", 0.7968, 0.0406, 0.4784], ["Ca", 0.3315, 0.3052, 0.9369], ["Ca", 0.8785, 0.3445, 0.4344], ["Ca", 0.9681, 0.5508, 0.8536], ["Ca", 0.767, 0.4412, 0.7734], ["Ca", 0.9556, 0.6685, 0.7702], ["O", 0.6355, 0.8067, 0.4971], ["O", 0.0183, 0.5143, 0.9101], ["Ca", 0.1052, 0.8993, 0.7455], ["O", 0.166, 0.9682, 0.5315], ["O", 0.2264, 0.2036, 0.5182], ["O", 0.3809, 0.8918, 0.3872], ["Al", 0.2537, 0.1128, 0.8], ["O", 0.6884, 0.6226, 0.7479], ["O", 0.773, 0.7462, 0.4212], ["O", 0.1461, 0.8976, 0.6894], ["Ca", 0.5588, 0.9556, 0.6667], ["Ca", 0.3712, 0.3292, 0.6016], ["Ca", 0.227, 0.6653, 0.7983], ["O", 0.0512, 0.0783, 0.6196], ["O", 0.0201, 0.7338, 0.592], ["Ca", 0.5895, 0.2094, 0.7968], ["Ca", 0.4324, 0.1594, 0.5364], ["O", 0.6207, 0.6645, 0.962], ["Ca", 0.1019, 0.379, 0.775], ["O", 0.554, 0.3482, 0.7464], ["Ca", 0.9944, 0.4081, 0.6954], ["O", 0.042, 0.6934, 0.9574], ["O", 0.856, 0.88, 0.5485], ["Ca", 0.1556, 0.3584, 0.4458], ["O", 0.7474, 0.4662, 0.4653], ["Ca", 0.5733, 0.3805, 0.4447], ["Ca", 0.547, 0.9492, 0.7701], ["Ca", 0.3452, 0.3145, 0.749], ["Ca", 0.7499, 0.2412, 0.9477], ["Ca", 0.7326, 0.7987, 0.7191], ["Ca", 0.6132, 0.4597, 0.575], ["O", 0.5598, 0.6202, 0.8105], ["O", 0.2922, 0.0668, 0.9527], ["O", 0.5567, 0.0269, 0.418], ["O", 0.3978, 0.6119, 0.7005], ["Ca", 0.4959, 0.0446, 0.9465], ["O", 0.9463, 0.4701, 0.7498], ["Ca", 0.0398, 0.8104, 0.5356], ["Al", 0.3651, 0.593, 0.8919], ["O", 0.4789, 0.3418, 0.552], ["Al", 0.4452, 0.6811, 0.8355], ["O", 0.1738, 0.3473, 0.7171], ["O", 0.368, 0.9652, 0.6571], ["O", 0.0022, 0.7652, 0.4783], ["Al", 0.2338, 0.0579, 0.4998], ["O", 0.0331, 0.7296, 0.8254], ["Ca", 0.5441, 0.4835, 0.9544], ["O", 0.2154, 0.4945, 0.4814], ["Ca", 0.8314, 0.7924, 0.8477], ["O", 0.7036, 0.3477, 0.8217], ["O", 0.903, 0.3346, 0.9827], ["O", 0.1962, 0.2366, 0.8964], ["O", 0.9688, 0.5265, 0.532], ["O", 0.838, 0.8752, 0.6631], ["Al", 0.1023, 0.1097, 0.4211], ["O", 0.6015, 0.051, 0.5408], ["O", 0.633, 0.1409, 0.66], ["Ca", 0.8177, 0.8386, 0.4775], ["Ca", 0.5784, 0.9847, 0.4841], ["Ca", 0.8454, 0.3856, 0.521], ["O", 0.7944, 0.3943, 0.5886], ["O", 0.3829, 0.0114, 0.8962], ["Ca", 0.4294, 0.98, 0.8412], ["Ca", 0.0251, 0.5686, 0.4768], ["O", 0.2295, 0.4389, 0.5762], ["O", 0.0602, 0.3875, 0.8345], ["O", 0.4172, 0.4587, 0.9077], ["Ca", 0.6611, 0.222, 0.7141], ["O", 0.9139, 0.8425, 0.741], ["Ca", 0.2513, 0.3736, 0.8474], ["Ca", 0.4681, 0.6035, 0.649], ["O", 0.9552, 0.2151, 0.5441], ["Ca", 0.3541, 0.4582, 0.523], ["Ca", 0.834, 0.9882, 0.7811], ["O", 0.1183, 0.9897, 0.3948], ["Ca", 0.0366, 0.3184, 0.9338], ["O", 0.2264, 0.7158, 0.4131]]}, "structure_after_r2scan": {"lattice_angstrom": [[11.336, 0.0, 0.0], [0.0, 11.336, 0.0], [0.0, 0.0, 38.521]], "sites_fractional": [["Ga", 0.9974, 0.9843, 0.3594], ["Ga", 0.2752, 0.2707, 0.3723], ["Ga", 0.9871, 0.4847, 0.3702], ["Ga", 0.2681, 0.7766, 0.3705], ["Ga", 0.5068, 0.9755, 0.3726], ["Ga", 0.7444, 0.2847, 0.3653], ["Ga", 0.4707, 0.4822, 0.3668], ["Ga", 0.7879, 0.7977, 0.3765], ["As", 0.1279, 0.3728, 0.3344], ["As", 0.384, 0.1244, 0.336], ["As", 0.1303, 0.8647, 0.3268], ["As", 0.3691, 0.6301, 0.3327], ["As", 0.6096, 0.3816, 0.3278], ["As", 0.8719, 0.1355, 0.3329], ["As", 0.6387, 0.873, 0.3341], ["As", 0.8814, 0.6385, 0.3359], ["Ga", 0.0026, 0.2526, 0.2949], ["Ga", 0.2544, 0.0053, 0.2955], ["Ga", 0.9991, 0.7467, 0.293], ["Ga", 0.2481, 0.5013, 0.2954], ["Ga", 0.4943, 0.2444, 0.2938], ["Ga", 0.7523, 0.0044, 0.2952], ["Ga", 0.5027, 0.7491, 0.2959], ["Ga", 0.7532, 0.5087, 0.2961], ["As", 0.125, 0.125, 0.2575], ["As", 0.375, 0.375, 0.2575], ["As", 0.125, 0.625, 0.2575], ["As", 0.375, 0.875, 0.2575], ["As", 0.625, 0.125, 0.2575], ["As", 0.875, 0.375, 0.2575], ["As", 0.625, 0.625, 0.2575], ["As", 0.875, 0.875, 0.2575], ["Ga", 0.0, 0.0, 0.2207], ["Ga", 0.25, 0.25, 0.2207], ["Ga", 0.0, 0.5, 0.2207], ["Ga", 0.25, 0.75, 0.2207], ["Ga", 0.5, 0.0, 0.2207], ["Ga", 0.75, 0.25, 0.2207], ["Ga", 0.5, 0.5, 0.2207], ["Ga", 0.75, 0.75, 0.2207], ["As", 0.125, 0.375, 0.1839], ["As", 0.375, 0.125, 0.1839], ["As", 0.125, 0.875, 0.1839], ["As", 0.375, 0.625, 0.1839], ["As", 0.625, 0.375, 0.1839], ["As", 0.875, 0.125, 0.1839], ["As", 0.625, 0.875, 0.1839], ["As", 0.875, 0.625, 0.1839], ["Ga", 0.0, 0.25, 0.1471], ["Ga", 0.25, 0.0, 0.1471], ["Ga", 0.0, 0.75, 0.1471], ["Ga", 0.25, 0.5, 0.1471], ["Ga", 0.5, 0.25, 0.1471], ["Ga", 0.75, 0.0, 0.1471], ["Ga", 0.5, 0.75, 0.1471], ["Ga", 0.75, 0.5, 0.1471], ["As", 0.125, 0.125, 0.1104], ["As", 0.375, 0.375, 0.1104], ["As", 0.125, 0.625, 0.1104], ["As", 0.375, 0.875, 0.1104], ["As", 0.625, 0.125, 0.1104], ["As", 0.875, 0.375, 0.1104], ["As", 0.625, 0.625, 0.1104], ["As", 0.875, 0.875, 0.1104], ["Ga", 0.0028, 0.9931, 0.0737], ["Ga", 0.255, 0.2477, 0.0755], ["Ga", 0.9988, 0.5045, 0.0739], ["Ga", 0.2527, 0.7525, 0.0698], ["Ga", 0.5006, 0.9974, 0.0717], ["Ga", 0.7511, 0.2445, 0.0745], ["Ga", 0.498, 0.5058, 0.0705], ["Ga", 0.75, 0.7435, 0.0712], ["As", 0.1277, 0.374, 0.042], ["As", 0.3695, 0.1247, 0.0358], ["As", 0.1259, 0.8822, 0.0324], ["As", 0.3768, 0.6315, 0.0288], ["As", 0.6316, 0.3691, 0.0365], ["As", 0.8642, 0.1063, 0.0394], ["As", 0.6243, 0.8677, 0.0334], ["As", 0.8761, 0.6157, 0.0321], ["Ga", 0.0007, 0.2365, 0.0126], ["Ga", 0.2074, 0.0528, 0.9962], ["Ga", 0.9865, 0.7654, 0.9968], ["Ga", 0.2577, 0.4703, 0.0009], ["Ga", 0.4852, 0.2637, 0.001], ["Ga", 0.766, 0.9699, 0.9958], ["Ga", 0.5255, 0.7507, 0.9871], ["Ga", 0.7929, 0.4398, 0.9987], ["O", 0.7031, 0.0409, 0.9578], ["Ca", 0.7646, 0.0754, 0.5386], ["O", 0.891, 0.9151, 0.3909], ["O", 0.8403, 0.4112, 0.3772], ["Al", 0.6332, 0.6811, 0.7823], ["Ca", 0.5313, 0.081, 0.59], ["Ca", 0.2749, 0.8541, 0.9273], ["O", 0.7858, 0.268, 0.6734], ["Al", 0.2209, 0.0731, 0.8895], ["O", 0.5407, 0.5389, 0.4061], ["O", 0.4571, 0.5216, 0.4766], ["O", 0.0951, 0.1606, 0.9807], ["O", 0.2411, 0.6507, 0.9152], ["O", 0.5269, 0.237, 0.9545], ["Ca", 0.8925, 0.2384, 0.5967], ["O", 0.7388, 0.1207, 0.5991], ["O", 0.2474, 0.4795, 0.7714], ["Ca", 0.1411, 0.103, 0.5676], ["O", 0.7711, 0.6131, 0.8812], ["O", 0.6944, 0.2571, 0.4104], ["O", 0.7732, 0.8844, 0.8913], ["O", 0.3613, 0.3912, 0.394], ["Ca", 0.3335, 0.0228, 0.4246], ["Ca", 0.0679, 0.9177, 0.8361], ["Ca", 0.8942, 0.9045, 0.604], ["Ca", 0.1541, 0.5398, 0.7149], ["Ca", 0.0873, 0.378, 0.5296], ["Ca", 0.7327, 0.5624, 0.4067], ["Ca", 0.6349, 0.8167, 0.553], ["O", 0.3484, 0.8037, 0.8134], ["O", 0.3565, 0.0321, 0.4828], ["Ca", 0.1224, 0.5963, 0.6144], ["O", 0.8974, 0.0261, 0.8304], ["Ca", 0.8411, 0.5976, 0.9349], ["Ca", 0.6353, 0.5132, 0.8472], ["O", 0.3886, 0.3871, 0.986], ["Ca", 0.9421, 0.7527, 0.677], ["Ca", 0.317, 0.86, 0.5957], ["O", 0.4996, 0.4262, 0.6222], ["O", 0.469, 0.6917, 0.8756], ["O", 0.4755, 0.8494, 0.7044], ["Ca", 0.9242, 0.9723, 0.9249], ["O", 0.6654, 0.6198, 0.5471], ["Ca", 0.6176, 0.7705, 0.9118], ["Ca", 0.6197, 0.6209, 0.4884], ["Ca", 0.1381, 0.0377, 0.6578], ["O", 0.0165, 0.4895, 0.4172], ["O", 0.1219, 0.0187, 0.4595], ["O", 0.7529, 0.6207, 0.8051], ["O", 0.1807, 0.4555, 0.9582], ["O", 0.6353, 0.8322, 0.7766], ["O", 0.885, 0.8755, 0.9771], ["O", 0.7367, 0.4387, 0.9533], ["Ca", 0.9695, 0.1456, 0.4876], ["O", 0.8866, 0.1765, 0.9055], ["Ca", 0.2767, 0.7884, 0.6821], ["Al", 0.1197, 0.5781, 0.9353], ["O", 0.9746, 0.3472, 0.4803], ["O", 0.3021, 0.5743, 0.8453], ["O", 0.1929, 0.2353, 0.7869], ["Ca", 0.8458, 0.5926, 0.5748], ["Ca", 0.7651, 0.0693, 0.6557], ["O", 0.1374, 0.9758, 0.7821], ["Ca", 0.0622, 0.8349, 0.4292], ["O", 0.5097, 0.8878, 0.5962], ["O", 0.6098, 0.0479, 0.8286], ["O", 0.2928, 0.6933, 0.626], ["O", 0.2174, 0.2015, 0.4144], ["Ca", 0.4367, 0.5375, 0.7471], ["Ca", 0.7617, 0.0716, 0.4186], ["O", 0.3797, 0.0785, 0.7892], ["O", 0.0214, 0.5639, 0.6668], ["Ca", 0.6568, 0.3023, 0.6309], ["O", 0.2007, 0.0781, 0.843], ["O", 0.1121, 0.9612, 0.8979], ["O", 0.9606, 0.1726, 0.4268], ["O", 0.4683, 0.8364, 0.95], ["Ca", 0.0142, 0.1937, 0.8562], ["Ca", 0.3369, 0.5766, 0.4335], ["O", 0.6272, 0.0855, 0.749], ["O", 0.3321, 0.1455, 0.5803], ["O", 0.0986, 0.6931, 0.7475], ["Ca", 0.7515, 0.0645, 0.8681], ["O", 0.7827, 0.0452, 0.4764], ["Ca", 0.3287, 0.3114, 0.9323], ["Ca", 0.8639, 0.3448, 0.4328], ["Ca", 0.9563, 0.5335, 0.8561], ["Ca", 0.7059, 0.4408, 0.766], ["Ca", 0.9128, 0.6468, 0.7666], ["O", 0.6179, 0.8154, 0.4953], ["O", 0.0099, 0.5041, 0.9109], ["Ca", 0.0457, 0.8791, 0.7414], ["O", 0.1634, 0.9408, 0.5334], ["O", 0.1774, 0.1784, 0.5127], ["O", 0.3778, 0.8852, 0.3849], ["Al", 0.2267, 0.0895, 0.7975], ["O", 0.6285, 0.6135, 0.741], ["O", 0.7563, 0.7458, 0.4206], ["O", 0.0924, 0.8799, 0.6856], ["Ca", 0.4927, 0.9471, 0.6557], ["Ca", 0.3395, 0.3385, 0.5952], ["Ca", 0.1865, 0.6734, 0.7974], ["O", 0.0143, 0.0753, 0.6136], ["O", 0.9889, 0.7305, 0.5926], ["Ca", 0.5473, 0.2037, 0.7935], ["Ca", 0.3955, 0.1837, 0.5259], ["O", 0.6268, 0.6587, 0.9609], ["Ca", 0.0332, 0.3428, 0.7708], ["O", 0.4985, 0.3404, 0.7427], ["Ca", 0.9354, 0.3964, 0.6915], ["O", 0.0338, 0.6837, 0.9579], ["O", 0.8297, 0.8863, 0.5476], ["Ca", 0.1362, 0.3577, 0.4449], ["O", 0.7304, 0.4679, 0.4626], ["Ca", 0.5566, 0.3832, 0.4418], ["Ca", 0.4762, 0.9376, 0.7575], ["Ca", 0.2889, 0.3041, 0.7418], ["Ca", 0.7462, 0.2314, 0.9483], ["Ca", 0.6767, 0.7944, 0.7145], ["Ca", 0.5857, 0.4626, 0.5705], ["O", 0.5129, 0.6146, 0.8045], ["O", 0.2893, 0.0212, 0.9581], ["O", 0.546, 0.026, 0.417], ["O", 0.3366, 0.5876, 0.6989], ["Ca", 0.4839, 0.0358, 0.9464], ["O", 0.8922, 0.4546, 0.7465], ["Ca", 0.0121, 0.7996, 0.5351], ["Al", 0.3536, 0.5876, 0.8899], ["O", 0.4389, 0.3652, 0.5452], ["Al", 0.4124, 0.6823, 0.8324], ["O", 0.1126, 0.3357, 0.7149], ["O", 0.3015, 0.9503, 0.6455], ["O", 0.9816, 0.7651, 0.478], ["Al", 0.2098, 0.0307, 0.4978], ["O", 0.0031, 0.7137, 0.8255], ["Ca", 0.5449, 0.4787, 0.9538], ["O", 0.1933, 0.4928, 0.4817], ["Ca", 0.8169, 0.7657, 0.8466], ["O", 0.6524, 0.3566, 0.8148], ["O", 0.9016, 0.3239, 0.9838], ["O", 0.1807, 0.2214, 0.9002], ["O", 0.9482, 0.533, 0.5303], ["O", 0.7897, 0.8712, 0.6551], ["Al", 0.0942, 0.106, 0.4212], ["O", 0.569, 0.0842, 0.5325], ["O", 0.5711, 0.129, 0.6555], ["Ca", 0.8004, 0.8447, 0.4749], ["Ca", 0.5567, 0.9914, 0.4802], ["Ca", 0.823, 0.3911, 0.5179], ["O", 0.7684, 0.4004, 0.5852], ["O", 0.3675, 0.0161, 0.8938], ["Ca", 0.4257, 0.9759, 0.8396], ["Ca", 0.0037, 0.5697, 0.4743], ["O", 0.1931, 0.449, 0.5748], ["O", 0.0361, 0.378, 0.8303], ["O", 0.4231, 0.4626, 0.9061], ["Ca", 0.6047, 0.2168, 0.7082], ["O", 0.8645, 0.798, 0.7317], ["Ca", 0.2328, 0.391, 0.8247], ["Ca", 0.4297, 0.5833, 0.6503], ["O", 0.9217, 0.2178, 0.5411], ["Ca", 0.3343, 0.5048, 0.5206], ["Ca", 0.7437, 0.9946, 0.7874], ["O", 0.1178, 0.9958, 0.392], ["Ca", 0.0345, 0.3053, 0.9353], ["O", 0.2154, 0.7227, 0.4126]]}, "definitions": "The barrier for holes is the channel's valence edge less the insulator's, and that for electrons is the insulator's conduction edge less the channel's. By our own rule, the glass's valence edge passes over one filled level for every 20 anions, which in oxides usually puts it 0.2 to 0.7 eV under the highest, and with nitrogen can put it further. Its conduction edge passes over up to as many empty levels that are spread over fewer than ten atoms.", "run_times": ["r²SCAN and HSE06 on the channel's crystal in our DFT code (8 atoms): 46 s on 16 vCPUs (Intel Xeon).", "melt, quench and vibrations of the glass with PET-MAD, 6 runs (113 atoms): 914 to 3,038 s each on 4 vCPUs (AMD EPYC, Intel Xeon).", "r²SCAN relaxation of the glass in our DFT code, 6 runs (113 atoms): 83 to 1,224 s each on 16 vCPUs (AMD EPYC, Intel Xeon).", "levels of the glass in our DFT code, once with HSE06 and twice with dielectric-dependent PBE0, 6 runs (113 atoms): 298 to 519 s each on 16 vCPUs (AMD EPYC, Intel Xeon).", "melt and quench of the insulator on the channel with PET-MAD, 10 runs (254 atoms): 912 to 3,707 s each on 16 vCPUs (AMD EPYC).", "r²SCAN relaxation of the stack in our DFT code, 10 runs (254 atoms): 466 to 1,104 s each on 16 vCPUs (AMD EPYC, Intel Xeon)."]}